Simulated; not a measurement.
{"formula": "Ta2VPt", "space_group": "P4_2/mmc", "property": "plasma frequency and Fermi velocity", "method": {"name": "r²SCAN", "program": "The DFT code and BoltzTraP2 26.3.1", "known_error": "In our tests on 28 metals, its plasma frequencies missed the measured ones by 13% in the median and were mostly too high, most of all in the magnets Fe and FeSn, at 1.7 and 2.6 times the measured."}, "notes": ["BoltzTraP2 interpolated the bands from 384 irreducible k-points. The sums over the Fermi surface are at 300 K, without spin–orbit coupling. The plasma frequency is Drude's, unscreened. All electrons are taken to have one mean free path λ, which isn't calculated. Correlations that make electrons heavier are left out.", "These are the figures of the magnetic order that is given, and can change much with that order.", "The remaining notes are on the crystal's structure and ground state.", "r²SCAN can give a metal moments that are too large, or that the real one lacks, and can choose the wrong order."], "structure": {"cell": {"a": 5.102, "c": 5.028}, "sites": [["Ta", "4j", 0.2495, 0, 0], ["V", "2f", 0.5, 0.5, 0.25], ["Pt", "2c", 0, 0.5, 0]], "relaxed_in": "r²SCAN", "starting_structure": "a calculated one from the Open Quantum Materials Database"}, "values": {"plasma_frequency_eV": 2.78, "rms_fermi_velocity_1e5_m_per_s": 2.48, "resistivity_times_mean_free_path_1e-16_ohm_m2": 18.2, "lowest_plasma_frequency_eV": 2.32, "highest_plasma_frequency_eV": 2.98, "resistivity_times_mean_free_path_along_best_axis_1e-16_ohm_m2": 16.4, "resistivity_times_mean_free_path_along_worst_axis_1e-16_ohm_m2": 23.7}, "ground_state": {"method": "r²SCAN", "program": "dft", "energy_above_hull_meV_per_atom": 19, "magnetic_order": "antiferromagnetic"}, "notes_on_the_results": {"notes": ["The plasma frequency is 2.98 eV in the ab plane and 2.32 along c, with a root mean square of 2.78. On their own k-mesh, these sums have 0.79 states per eV and atom at the Fermi level.", "The resistivity times λ is 16.4 × 10⁻¹⁶ Ω m² in the ab plane and 23.7 along c, with a harmonic mean of 18.2."]}, "run_times": {"this_property": ["r²SCAN single point with band energies, 5 runs (8 atoms, 686 k-points, spin-polarised): from 31 s (bands at 70 k-points) to 86 s (bands at 320 k-points) on 16 vCPUs (Intel Xeon), summing to 4.5 min.", "BoltzTraP2, band interpolation and Boltzmann transport, 3 runs (8 atoms, 10 bands): from 4 s (150 irreducible k-points) to 6 s (384 irreducible k-points) on 4 vCPUs (AMD EPYC), summing to 15 s.", "Together these used 74 vCPU-minutes."]}}